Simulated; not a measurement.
{"formula": "Rh4Ir5", "space_group": "Immm", "property": "orbital make-up of the electronic states", "method": {"name": "r²SCAN, with Löwdin's projections of the states", "program": "our DFT code", "known_error": "In our tests on 61 crystals, our DFT code and VASP agreed within 0.05 eV on a centre and 1 point on a share nine times in ten, but another choice of orbitals often changes a share by 10 to 60% of itself, and typically moves a centre by 0.1 eV, or by 0.3 for an early metal's d and 0.7 for a metal's p."}, "notes": ["Our DFT code projects the states on free atoms' orbitals, made orthogonal by Löwdin's method, and our own script averages over energy, so counts and shares are approximate.", "A shell's centre is the mean energy of the middle 80% of its filled states, over all its element's atoms, and its marks are the means around their 10% and 90% points. Its count includes its share of the bonds, so a formally empty shell has one too.", "Energies are from the Fermi level, and states are counted down to −12 eV. A shell may have gaps between its marks, so its centre is a mean and needn't be a level. Weight in a distant band can pull a mark far out, and the centre too.", "Densities of states are of both spins, and are converged to about 5%, except beside narrow peaks and in dips. Those at the Fermi level are averaged over about 0.1 eV, so beside a steep edge they take in its tail.", "The rest of the states lies in shells that aren't named, such as most elements' outer s, or in no orbital, as between the atoms. Most metals' empty p shells aren't projected on, so their neighbours' counts and shares take in part of that weight.", "These states are calculated without spin–orbit coupling, which would split Ir 5d."], "caution": "The crystal's structure or ground state is in some doubt; see the notes after the results.", "values": {"filled_shells": {"Rh 4d": {"electrons_per_atom": 8.1, "centre_eV": -3.25, "lower_mark_eV": -6.0, "upper_mark_eV": -0.8}, "Ir 5d": {"electrons_per_atom": 7.8, "centre_eV": -3.91, "lower_mark_eV": -6.7, "upper_mark_eV": -0.9}}, "states_at_the_fermi_level_per_eV_per_atom": 0.95, "mean_states_per_eV_per_atom_in_ranges_from_the_fermi_level": {"−1.5 to 0 eV": 1.03, "−0.3 to 0 eV": 0.94, "0 to 0.3 eV": 1.11, "0 to 1.5 eV": 1.08}, "shares_at_the_fermi_level_percent": {"Ir 5d": 50, "Rh 4d": 45, "the rest": 5}, "states_at_the_fermi_level_per_eV_per_atom_of_its_element": {"Rh 4d": 0.96, "Ir 5d": 0.86}}, "structure": {"cell": {"a": 2.704, "b": 8.112, "c": 11.473}, "sites": [["Rh", "4g", 0, 0.3316, 0], ["Rh", "4i", 0, 0, 0.3328], ["Ir", "2a", 0, 0, 0], ["Ir", "8l", 0, 0.3332, 0.3326]], "relaxed_in": "r²SCAN", "starting_structure": "a calculated one from the Alexandria database"}, "ground_state": {"method": "r²SCAN", "program": "our DFT code", "energy_above_hull_meV_per_atom": 7, "magnetic_order": "none"}, "notes_on_the_results": {"notes": ["Within 1.5 eV of the Fermi level the density of states, per eV and atom and averaged over about 0.1 eV, is highest (1.67) at +0.60 eV. Within 1.5 eV of the Fermi level it is lowest (0.29) at the upper end of that range.", "The remaining notes are on the crystal's structure and ground state.", "The crystal lies 7 meV per atom above another structure of this formula, one from OQMD in space group I4/mmm."]}, "run_times": {"this_property": ["Our DFT code, r²SCAN single point with density of states (9 atoms, 14×14×14 k-mesh, 25×25×25 k-mesh for the density of states): 3.1 min on 16 vCPUs (Intel Xeon)."]}}